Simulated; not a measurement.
{"formula": "Co4Ga", "space_group": "I4/m", "property": "magnetic moments under pressure", "method": {"name": "r²SCAN, from cells of slightly less and more volume with the shape and atoms relaxed, at 0 K", "program": "dft", "known_error": "In our tests of r²SCAN on three strongly magnetic metals, the net moment's fall with pressure was within 12% of the measured one in two of them, but three times too small in YFe₂, and in 29 crystals whose d ln m/d ln V was 1 or more, another meta-GGA found no magnetic order in half, and typically differed by a factor of two in the rest."}, "notes": ["The remaining notes are on the crystal's structure and ground state.", "r²SCAN puts the magnetic metals Cr, Fe and Co too low in energy beside many of their compounds, so one that has been made can seem unstable, most of all where that element is among its competing phases.", "r²SCAN can give a metal moments that are too large, or that the real one lacks, and can choose the wrong order."], "structure": {"cell": {"a": 5.612, "c": 3.616}, "sites": [["Co", "8h", 0.1959, 0.4032, 0], ["Ga", "2a", 0, 0, 0]], "relaxed_in": "r²SCAN", "starting_structure": "a guess, made by putting other elements into a known structure and scaling its cell"}, "values": {"log_moment_slope_with_log_volume": 0.5, "hydrostatic_bulk_modulus_GPa": 184}, "ground_state": {"method": "r²SCAN", "program": "dft", "energy_above_hull_meV_per_atom": 44, "magnetic_order": "ferromagnetic"}, "notes_on_the_results": {"notes": ["With 2% less and more volume (steps of 0.02 in ln V), and the shape and atoms relaxed, in the same magnetic order, the pressure changes by +3.85 and −3.52 GPa, which is a bulk modulus of 184 GPa. Each 1% of volume changes a by 0.36% and c by 0.27%.", "The integral of the spin density's size, which is 1.52 μB per atom, changes by −1.05% when squeezed and by +0.96% when stretched, so d ln m/d ln V is 0.50. The net moment changes by −0.064 and +0.055 μB per formula unit."]}, "run_times": {"this_property": ["r²SCAN relaxation in a fixed cell, 7 runs (5 atoms, 2,048 k-points, spin-polarised): from 11 s (1 step) to 22 s (3 steps) on 16 vCPUs (AMD EPYC), summing to 2.0 min."]}}